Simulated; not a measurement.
{"formula": "Rb2ZnO2", "space_group": "Ibam", "property": "band gap", "method": {"name": "HSE06, without phonons or spin–orbit coupling, but for the values that name the coupling", "program": "dft", "known_error": "In our tests on 31 oxides and halides of Zn, Cd, Ga, In, Ge, Sn or Sb, HSE06's gap was nearly always narrower than the measured one, by 0.55 eV on average."}, "notes": ["HSE06's band edges were sought on its k-mesh, at points where the ground state's bands lie at or near their edges, and where its own levels pointed to a narrower gap. So a place that symmetry doesn't fix is usually taken from those bands, and is only rough.", "Coordinates of k are in the reciprocal axes of the conventional cell."], "structure": {"cell": {"a": 6.245, "b": 11.028, "c": 5.468}, "sites": [["Rb", "8j", 0.1491, 0.347, 0], ["Zn", "4a", 0, 0, 0.25], ["O", "8j", 0.1726, 0.0917, 0]], "relaxed_in": "r²SCAN", "starting_structure": "a calculated one from the Alexandria database"}, "values": {"band_gap_eV": 3.57, "gap_type": "indirect, but nearly direct", "valence_top_at": "near k = (0, 0, 0.17)", "conduction_bottom_at": "Γ", "least_direct_gap_eV": 3.58, "least_direct_gap_at": "Γ", "band_gap_with_spin_orbit_eV": 3.57}, "ground_state": {"method": "r²SCAN", "program": "dft", "energy_above_hull_meV_per_atom": 8, "band_gap_eV": 2.61, "magnetic_order": "none"}, "notes_on_the_results": {"notes": ["At their nearest, the two edges' k-points lie 0.19 Å⁻¹ apart.", "Spin–orbit coupling doesn't change the gap in r²SCAN on this structure, and so is taken not to change HSE06's.", "The remaining notes are on the crystal's structure and ground state.", "The crystal lies 8 meV per atom above another structure of this formula, a measured one (COD 1528175) in space group P2_1/c."]}, "run_times": {"this_property": ["HSE06 single point with band energies (10 atoms, 48 k-points, bands at 4 k-points): 13 s on 16 vCPUs (Intel Xeon).", "r²SCAN+SOC single point with band energies (10 atoms, 48 k-points, with a search for the band edges over many further k-points): 23 s on 16 vCPUs (Intel Xeon).", "Together these used 9.6 vCPU-minutes.", "Of these, the runs added for a study of the band edges with spin–orbit coupling (methods run: r²SCAN+SOC) used 6.1 vCPU-minutes.", "A calculation may also rest on runs that weren't added for it."]}}